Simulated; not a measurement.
{"formula": "Tb3NiSi2", "space_group": "Pnma", "property": "surface energy and work function", "of": {"face": "(1 0 0)", "termination": "Si, with Tb at 0.38 Å beneath it as cut"}, "method": {"name": "r²SCAN on a slab", "program": "our DFT code", "known_error": "In our r²SCAN tests on four faces of Fe and Ni, work functions were 0.25 to 1.0 eV too low, and Fe's mean surface energy matched measurement; other magnets' are untested."}, "notes": ["The slab was started in the crystal's magnetic order, and no other was tried at the face.", "The surface stress is rough: in our test on one face of a metal, it went from 0.8 to 1.9 N/m with the mesh and the thickness.", "The cut breaks 17.2 Tb–Si (3.00 to 3.21 Å), 8.6 Tb–Tb (3.61 to 3.75 Å) and 4.3 Tb–Ni (2.92 Å) bonds per nm², for the two new faces together.", "The slab is bare and stoichiometric. A learned potential (PET-OMat) chose its cut and starting positions, from which r²SCAN relaxed it. A reconstruction may have been missed, and no other thickness was tried.", "The remaining notes are on the crystal's structure and ground state.", "Tb is calculated as trivalent, with its 4f electrons held in the core, so their moment and levels are left out. Its PAW file is pslibrary's, regenerated with an added f projector that was set by agreement with VASP."], "caution": "The crystal's structure or ground state is in some doubt; see the notes after the results.", "structure": {"cell": {"a": 11.323, "b": 4.119, "c": 11.301}, "sites": [["Tb", "4c", 0.0598, 0.25, 0.1251], ["Tb", "4c", 0.2149, 0.25, 0.8034], ["Tb", "4c", 0.3823, 0.25, 0.0576], ["Ni", "4c", 0.1285, 0.25, 0.3652], ["Si", "4c", 0.3021, 0.25, 0.493], ["Si", "4c", 0.4741, 0.25, 0.8137]], "relaxed_in": "r²SCAN", "starting_structure": "a calculated one from the Materials Project", "slab": {"atoms": 24, "thickness_A": 11.3, "surface_cell": {"a": 4.12, "b": 11.3, "gamma": 90.0}}}, "values": {"surface_energy_J_per_m2": 1.31, "work_function_eV": 3.46, "tensile_surface_stress_averaged_over_directions_N_per_m": 1.3, "outer_atoms_move_out_from_slab_middle_A": {"Si": -0.14}}, "ground_state": {"method": "r²SCAN", "program": "our DFT code", "energy_above_hull_meV_per_atom": 0, "magnetic_order_without_4f_moments": "ferromagnetic", "kind_of_order_is_decided_in_this_method": false}, "notes_on_the_results": {"notes": ["The remaining notes are on the crystal's structure and ground state.", "The magnetic order is undecided, since a rougher run with opposed spins, which are slight within the atomic spheres, ended near or below parallel spins and wasn't followed up. DFT often gives a metal weak moments, outside its 4f shells, that the real one lacks, so this one's may not be real. In the real crystal, ordered 4f spins can induce such weak moments, and set their order."]}, "run_times": {"this_property": ["The learned potential PET-OMat, first guess at the structure, which DFT may not use (24 atoms): 8 s on 4 vCPUs (AMD EPYC).", "The learned potential PET-OMat, screening and relaxations of candidate slabs, 3 runs (at most 96 atoms): from 62 s (1 face) to 3.9 min (13 faces) on 16 vCPUs (AMD EPYC), summing to 6.1 min.", "Our DFT code, r²SCAN relaxation in a fixed cell (48 atoms, 27 k-points, spin-polarised, cell with vacuum, 7 steps): 19 s on one H100 GPU.", "Our DFT code, r²SCAN relaxation in a fixed cell, 2 runs (24 atoms, 36 k-points, spin-polarised, cell with vacuum): 74 s (6 steps) and 2.8 min (5 steps) on 16 vCPUs.", "Our DFT code, r²SCAN single point, 2 runs (spin-polarised): 9 s (24 atoms, 504 k-points) and 22 s (48 atoms, 56 k-points, cell with vacuum) on one H100 GPU.", "Our DFT code, r²SCAN single point, 3 runs (24 atoms, spin-polarised): from 2.4 min (70 k-points, cell with vacuum) to 4.2 min (420 k-points) on 16 vCPUs (Intel Xeon), summing to 9.1 min.", "Our DFT code, r²SCAN single point (24 atoms, 70 k-points, spin-polarised, cell with vacuum): 13 min on 4 vCPUs (Intel Xeon 6975P-C).", "Together these used 6.0 vCPU-hours and 50 s of an H100.", "These runs were for 3 cuts of its faces together."]}}